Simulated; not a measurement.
{"formula": "BaEu2ZnO5", "space_group": "Pnma", "property": "relaxed structure and ground state", "method": {"name": "PBE", "program": "dft", "in_general": "The crystal is relaxed with density functional theory in a plane-wave PAW code, using PBE, a GGA functional, with spin. DFT starts from a learned potential's guess (PET-MAD or PET-OMat) where that lies near the starting structure, and from the starting structure too where the guess goes far. A few collinear magnetic orders are tried wherever a moment survives, and the relaxation keeps the starting symmetry unless such an order lowers it. All this is at 0 K, for perfectly ordered crystals, without zero-point energy, spin–orbit coupling, a Hubbard U or long-range dispersion forces.", "caveats": ["The ground state's runs didn't search the filling of the open d or f shell, so a state of lower energy, perhaps with a gap, may have been missed."]}, "caution": "Some of these results are doubtful; see the notes after them.", "values": {"volume_Å3_per_atom": 14.84, "density_g_per_cm3": 7.29, "formation_energy_eV_per_atom": -2.474, "band_gap_eV": 0.0, "magnetic_order": "ferromagnetic", "net_spin_moment_μB_per_formula_unit": 12.0, "largest_atomic_spin_moment_μB": 6.03}, "structure": {"cell": {"a": 12.61, "b": 5.818, "c": 7.283}, "sites": [["Ba", "4c", 0.1006, 0.25, 0.0727], ["Eu", "4c", 0.2094, 0.25, 0.614], ["Eu", "4c", 0.4265, 0.25, 0.893], ["Zn", "4c", 0.3512, 0.25, 0.3041], ["O", "4c", 0.4035, 0.25, 0.5633], ["O", "8d", 0.0653, 0.5051, 0.667], ["O", "8d", 0.225, 0.0038, 0.3508]], "relaxed_in": "PBE", "starting_structure": "a measured one from the Crystallography Open Database", "before_relaxation": {"space_group": "Pnma", "cell": {"a": 12.536, "b": 5.791, "c": 7.179}, "sites": [["Ba", "4c", 0.0991, 0.25, 0.0762], ["Eu", "4c", 0.2075, 0.25, 0.6182], ["Eu", "4c", 0.4253, 0.25, 0.8977], ["Zn", "4c", 0.3503, 0.25, 0.3092], ["O", "4c", 0.4022, 0.25, 0.5833], ["O", "8d", 0.0632, 0.5052, 0.6662], ["O", "8d", 0.2216, 0.0025, 0.353]]}}, "measured": ["Measured at an unlisted temperature: a = 12.536 Å, b = 5.791 Å and c = 7.179 Å (Kaduk et al., Journal of Research of the National Institute of Standards and Technology, 1999; COD 1521348). The relaxed volume is 2.5% larger. In the measured cell, the relaxed fractional coordinates put every atom within 0.15 Å of its measured place."], "notes_on_the_results": {"notes": ["Relaxed BaEu₂ZnO₅: space group Pnma, 36 atoms in the primitive cell, 14.84 Å³ per atom, 7.29 g/cm³", "Neighbours: Ba has 11 O at 2.68 to 3.34 Å and 1 Zn at 3.27 Å. Eu1 and Eu2 have 7 O at 2.34 to 2.48 Å and 1 Zn at 2.88 to 3.14 Å. Zn has 5 O (1 at 2.00, 2 at 2.03 and 2 at 2.17 Å) and 2 Eu at 2.88 and 3.14 Å [ZnO₅ square pyramid]. O1 has 1 Zn at 2.00 Å, 2 Eu at 2.42 and 2.48 Å and 3 Ba (1 at 2.68 and 2 at 2.91 Å). O2 and O3 have 1 Zn at 2.03 to 2.17 Å, 3 Eu at 2.34 to 2.45 Å and 2 Ba at 2.94 to 3.34 Å. The shortest Eu–Eu distance is 3.41 Å and Ba–Eu 3.61 Å.", "Formation energy: −2.474 eV per atom, from bcc Ba (space group Im-3m), bcc Eu (space group Im-3m, antiferromagnetic in PBE), hcp Zn (space group P6_3/mmc) and O₂ molecules.", "A moment of about 6 μB marks Eu as trivalent, or nearly so. The real trivalent ion has no moment in its ground state, since its orbital moment, which is left out here, cancels its spin. PBE also puts its one empty majority-spin 4f level at or just above the Fermi level, which closes any real gap or makes it far too narrow.", "Magnetism: ferromagnetic, with a net moment of 12.00 μB per formula unit (μ₀M = 1.047 T). The pairs that O bridges at over 140° are Eu–O–Eu at 4.77 Å (164°). The moments within atomic spheres, whose radii are about 0.4 of each atom's shortest bond and so grow with it, are Eu1 6.03, Eu2 6.01, O1 −0.04, O2 −0.10, O3 −0.12 μB.", "This is the lowest state found from 16 collinear starts. On the structure relaxed from parallel spins, rougher runs with fewer k-points give the states these energies in meV per Eu, by the share of pairs that are opposed: parallel, 0; none of Eu1–Eu2 at 3.41 Å, none at 3.57 Å, half at 3.74 Å, half of Eu1–Eu1 at 4.77 Å and none of Eu1–Eu2 at 5.92 Å, +27; none of Eu1–Eu2 at 3.41 Å, all at 3.57 Å, none at 3.74 Å, none of Eu1–Eu1 at 4.77 Å and none of Eu1–Eu2 at 5.92 Å, +28; all of Eu1–Eu2 at 3.41 Å, none at 3.57 Å, none at 3.74 Å, all of Eu1–Eu1 at 4.77 Å and all of Eu1–Eu2 at 5.92 Å, +34. With each relaxed and with the full k-points, the best other state lies 26 meV per Eu higher. The list leaves out further states, from +29 up.", "Band gap (PBE): none, as the valence and conduction bands overlap, by at least 0.07 eV. The density of states at the Fermi level, averaged over about 0.1 eV, is 1.27 per eV per atom. Its spin polarisation is 100%, in favour of the majority spin. It is a half-metal: the minority spin has a gap of 3.41 eV, with the Fermi level 0.63 eV above the gap's lower edge. But PBE puts europium's filled 4f states too high, which often closes a gap, and makes what is said of the two spins unreliable. The electrons here nearly fill whole bands, so the real crystal may well be a semiconductor."], "on_the_method": {"caveats": ["A moment of about 6 μB marks Eu as trivalent, or nearly so. The real trivalent ion has no moment in its ground state, since its orbital moment, which is left out here, cancels its spin. PBE also puts its one empty majority-spin 4f level at or just above the Fermi level, which closes any real gap or makes it far too narrow.", "The density of states at the Fermi level, averaged over about 0.1 eV, is 1.27 per eV per atom. Its spin polarisation is 100%, in favour of the majority spin. It is a half-metal: the minority spin has a gap of 3.41 eV, with the Fermi level 0.63 eV above the gap's lower edge. But PBE puts europium's filled 4f states too high, which often closes a gap, and makes what is said of the two spins unreliable."]}}, "run_times": {"this_calculation": ["The learned potential PET-OMat, first guess at the structure, which DFT may not use (36 atoms): 14 s on 4 vCPUs (AMD EPYC).", "PBE single point (36 atoms, 16 k-points, spin-polarised): 45 s on 4 vCPUs (AMD EPYC).", "PBE single point, 20 runs (spin-polarised): from 12 s (36 atoms, 40 k-points, light settings) to 84 s (72 atoms, 90 k-points) on 16 vCPUs, summing to 10 min.", "PBE relaxation, 2 runs (spin-polarised, 6 steps): 75 s (36 atoms, 105 k-points) and 4.4 min (72 atoms, 90 k-points) on 16 vCPUs (AMD EPYC).", "PBE single point with band energies, 2 runs (36 atoms, 180 k-points, spin-polarised): 88 s (bands at 107 k-points) and 2.6 min (bands at 4 k-points) on 16 vCPUs.", "Together these used 5.4 vCPU-hours."]}}